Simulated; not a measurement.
{"formula": "K3AgMg2Cl9", "space_group": "C2/m", "property": "relaxed structure and formation energy", "method": {"name": "r²SCAN+rVV10", "program": "dft"}, "notes": ["A learned potential took the relaxation's first steps, and DFT finished it. No distortion of lower symmetry was looked for, except any that an order of spins or orbitals brings, so the crystal may be unstable against one.", "The hull is built from a list of measured and predicted phases of these elements, in the same method. Most of those were relaxed by a learned potential and then loosely by DFT, which in a few left the potential's cell as it was.", "In our tests the cohesive energies of 22 transition metals missed by 0.4 eV per atom on average, and a compound carries its elements' errors in proportion.", "A label such as K1 counts that element's sites, in the structure's order.", "The formation energy is relative to bcc K, fcc Ag, hcp Mg and Cl₂ molecules.", "Our list of phases has no other structure of this formula, so none was compared.", "Its gap is called direct or indirect in the zone of the magnetic cell, which is 4 times as large as the crystal's primitive cell and folds its bands.", "Without a U, the gap in r²SCAN+rVV10 of a compound with moments on an open d shell can be several times too narrow.", "r²SCAN+rVV10 can choose the wrong magnetic order, or give one to a crystal that really has none."], "caution": "Some of these results are doubtful; see the notes after them.", "values": {"formation_energy_eV_per_atom": -1.91, "energy_above_hull_meV_per_atom": 59, "cohesive_energy_eV_per_atom": 3.33, "band_gap_eV": 0.15, "gap_is_direct": true, "least_direct_gap_eV": 0.15, "density_g_per_cm3": 2.66, "volume_Å3_per_atom": 24.72, "magnetic_order": "antiferromagnetic", "kind_of_order_is_decided_in_this_method": true, "net_moment_μB_per_formula_unit": 0.0, "dimensions_of_bonding": 3, "is_polar": false, "nearest_neighbours_Å": {"Ag–Cl": 2.4, "Mg–Cl": 2.44, "K–Cl": 3.08}, "neighbours": {"K1": "12 Cl (2 at 3.08, 6 at 3.52 and 4 at 3.73 Å, the nearest two 180° apart) [KCl₁₂ cuboctahedron]", "K2": "11 Cl at 3.32 to 3.73 Å [1 more Cl at 4.21 Å]", "Ag": "6 Cl (2 at 2.40 and 4 at 2.66 Å) [AgCl₆ octahedron, uneven bonds, angles 86 to 94°]", "Mg": "6 Cl at 2.44 to 2.56 Å [MgCl₆ octahedron, angles 83 to 97°]", "Cl1 and Cl2": "2 Mg at 2.48 to 2.50 Å (180° apart) and 4 K at 3.47 to 3.52 Å", "Cl3": "1 Ag at 2.40 Å, 1 Mg at 2.56 Å and 3 K (1 at 3.08 and 2 at 3.54 Å)", "Cl4": "1 Mg at 2.44 Å, 1 Ag at 2.66 Å and 4 K (1 at 3.32, 1 at 3.33 and 2 at 3.73 Å)"}, "lowest_mixture_of_other_formulas": [{"formula": "KMgCl3", "space_group": "Pnma", "share_of_atoms": 0.667, "formation_energy_eV_per_atom": -2.292, "structure_is_from": "Alexandria"}, {"formula": "KAgCl3", "space_group": "R-3c", "share_of_atoms": 0.333, "formation_energy_eV_per_atom": -1.323, "structure_is_from": "the Materials Project"}], "energy_above_that_mixture_meV_per_atom": 59}, "structure": {"cell": {"a": 12.199, "b": 7.038, "c": 8.643, "beta": 92.31}, "sites": [["K", "2a", 0, 0, 0], ["K", "4i", 0.3405, 0, 0.3268], ["Ag", "2c", 0, 0, 0.5], ["Mg", "4i", 0.3297, 0, 0.8334], ["Cl", "2b", 0, 0.5, 0], ["Cl", "4e", 0.25, 0.25, 0], ["Cl", "4i", 0.1362, 0, 0.7076], ["Cl", "8j", 0.113, 0.2578, 0.3478]], "relaxed_in": "r²SCAN+rVV10", "before_relaxation": {"source": "a calculated one from the Alexandria database", "space_group": "P-3m1", "cell": {"a": 7.157, "c": 8.855}, "sites": [["K", "1a", 0, 0, 0], ["K", "2d", "1/3", "2/3", 0.344], ["Ag", "1b", 0, 0, 0.5], ["Mg", "2d", "1/3", "2/3", 0.8418], ["Cl", "3e", 0.5, 0, 0], ["Cl", "6i", 0.172, 0.828, 0.669]]}}, "notes_on_the_results": {"notes": ["The crystal's relaxation began in space group P-3m1 with 15 atoms in the primitive cell, and didn't keep that symmetry.", "Through its 6 Cl, Ag shares corners with 6 Mg. Through its 6 Cl, Mg shares corners with 3 Ag and 3 Mg (Mg–Cl–Mg 180°). That count leaves out K.", "Against the structure on which the magnetic orders were first compared, the lowest one's relaxation strains the crystal by up to 2.2% and shifts atoms by up to 0.55 Å."], "on_the_method": {"known_error": "On compounds with a large volume per atom in our tests, it missed measured formation enthalpies by 0.06 eV per atom and volumes by 1.7% on average. Its competing phases and elements may have used any of our builds. Put on one zero, their energies agreed within 0.13 meV per atom in nine of ten, but about one magnetic run in fifty ended in another state."}}, "run_times": {"relaxation_and_ground_state": ["The learned potential PET-MAD, first guess at the structure, which DFT may not use (15 atoms): 11 s on 4 vCPUs (AMD EPYC).", "r²SCAN+rVV10 single point, 4 runs (15 atoms): from 14 s (4×4×4 k-mesh, light settings) to 28 s (36 k-points, spin-polarised) on 4 vCPUs (Intel Xeon), summing to 87 s.", "r²SCAN+rVV10 single point, 8 runs (spin-polarised): from 5 s (15 atoms, 36 k-points, light settings) to 5.6 min (60 atoms, 72 k-points) on 16 vCPUs, summing to 8.0 min.", "r²SCAN+rVV10 relaxation, 5 runs (spin-polarised): from 13 s (15 atoms, 135 k-points, 6 steps) to 13 min (60 atoms, 32 k-points, 14 steps) on 16 vCPUs, summing to 17 min.", "r²SCAN+rVV10 single point with band energies, 2 runs (60 atoms, 72 k-points, spin-polarised): 4.0 min (bands at 24 k-points) and 14 min (bands at 68 k-points) on 16 vCPUs (Intel Xeon).", "Together these used 12 vCPU-hours."]}}